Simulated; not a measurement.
{"formula": "La2Y3Se4", "space_group": "Immm", "property": "electric field gradients and quadrupole couplings", "method": {"name": "r²SCAN+rVV10", "program": "dft", "known_error": "In our tests on 74 crystals, none a known magnet or with a U, 83 quadrupole couplings lay typically 10% from the measured ones, but small ones can be far off, and in four salts with nearly degenerate d orbitals Fe's Mössbauer splittings were mostly 1.6 to 3 times too large."}, "notes": ["The gradients are for atoms at rest. Vzz is the tensor's principal value of largest size. A coupling is the size of eQVzz/h, for the isotope's tabulated quadrupole moment Q (Stone, IAEA, INDC(NDS)-0833, 2021). A site's number counts its element's sites in the structure's order.", "The gradients are those of the magnetic state, whose order, uneven filling of the orbitals or slight distortion can give a site a gradient or an asymmetry that the structure's symmetry forbids. Where it makes a site's atoms differ, the largest is given. An NQR line leaves out the hyperfine field of that order, which would split it."], "caution": "Some of these results are doubtful; see the notes after them.", "values": {"sites": {"La": {"Vzz_1e21_V_per_m2": -7.43, "asymmetry": 0.22, "Vzz_axis": "along b (towards a neighbouring Se)", "isotope": "139La", "quadrupole_coupling_size_MHz": 37.0, "highest_NQR_line_MHz": 7.9}, "Y1": {"Vzz_1e21_V_per_m2": -2.41, "asymmetry": 0.06}, "Y2": {"Vzz_1e21_V_per_m2": 4.17, "asymmetry": 0.16}, "Se1": {"Vzz_1e21_V_per_m2": -3.1, "asymmetry": 0.08}, "Se2": {"Vzz_1e21_V_per_m2": 3.58, "asymmetry": 0.33}}}, "structure": {"cell": {"a": 4.015, "b": 5.937, "c": 20.46}, "sites": [["La", "4i", 0, 0, 0.41], ["Y", "2a", 0, 0, 0], ["Y", "4i", 0, 0, 0.198], ["Se", "4j", 0.5, 0, 0.1005], ["Se", "4j", 0.5, 0, 0.298]], "relaxed_in": "r²SCAN+rVV10", "starting_structure": "a calculated one from the Alexandria database"}, "ground_state": {"method": "r²SCAN+rVV10", "program": "dft", "energy_above_hull_meV_per_atom": 96, "magnetic_order": "ferromagnetic", "kind_of_order_is_decided_in_this_method": false}, "notes_on_the_results": {"notes": ["At Y1, Y2, Se1 and Se2, a coarser mesh of k-points may change the gradient by up to a quarter, or by 0.04 × 10²¹ V/m² where it is small.", "The remaining notes are on the crystal's structure and ground state.", "The magnetic order is undecided, since the lowest states are too close to rank with confidence. DFT often gives a metal weak moments that the real one lacks, so this one's may not be real."]}, "run_times": {"this_property": ["r²SCAN+rVV10 single point with electric field gradients, 2 runs (9 atoms, spin-polarised): 65 s (768 k-points) and 4.0 min (1,620 k-points) on 16 vCPUs."]}}